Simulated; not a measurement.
{"formula": "Ba2Pd2Ag", "space_group": "C2/c", "property": "orbital make-up of the electronic states", "method": {"name": "r²SCAN, with Löwdin's projections of the states", "program": "our DFT code", "known_error": "In our tests on 61 crystals, our DFT code and VASP agreed within 0.05 eV on a centre and 1 point on a share nine times in ten, but another choice of orbitals often changes a share by 10 to 60% of itself, and typically moves a centre by 0.1 eV, or by 0.3 for an early metal's d and 0.7 for a metal's p."}, "notes": ["Our DFT code projects the states on free atoms' orbitals, made orthogonal by Löwdin's method, and our own script averages over energy, so counts and shares are approximate.", "A shell's centre is the mean energy of the middle 80% of its filled states, over all its element's atoms, and its marks are the means around their 10% and 90% points. Its count includes its share of the bonds, so a formally empty shell has one too.", "Energies are from the Fermi level, and states are counted down to −12 eV, or −17 for Ba 5p. A shell may have gaps between its marks, so its centre is a mean and needn't be a level. Weight in a distant band can pull a mark far out, and the centre too.", "Densities of states are of both spins, and are converged to about 5%, except beside narrow peaks and in dips. Those at the Fermi level are averaged over about 0.1 eV, so beside a steep edge they take in its tail.", "The rest of the states lies in shells that aren't named, such as most elements' outer s, or in no orbital, as between the atoms. Most metals' empty p shells aren't projected on, so their neighbours' counts and shares take in part of that weight.", "The empty d shell of Ba is projected on for the shares, and not for the counts.", "The d shell of Ba is wide enough to take in part of the neighbours' states, so its weight at the Fermi level can be too high.", "These states are calculated without spin–orbit coupling, which would split Ba 5p."], "structure": {"cell": {"a": 10.236, "b": 6.061, "c": 8.914, "beta": 104.13}, "sites": [["Ba", "8f", 0.15, 0.1438, 0.1521], ["Pd", "8f", 0.1308, 0.3675, 0.5041], ["Ag", "4e", 0, 0.639, 0.25]], "relaxed_in": "r²SCAN", "starting_structure": "a calculated one from the Alexandria database"}, "values": {"filled_shells": {"Ba 5p": {"electrons_per_atom": 6.0, "centre_eV": -14.13, "lower_mark_eV": -14.5, "upper_mark_eV": -13.8}, "Pd 4d": {"electrons_per_atom": 9.6, "centre_eV": -2.7, "lower_mark_eV": -3.7, "upper_mark_eV": -1.9}, "Ag 4d": {"electrons_per_atom": 9.9, "centre_eV": -4.96, "lower_mark_eV": -5.2, "upper_mark_eV": -3.9}}, "states_at_the_fermi_level_per_eV_per_atom": 0.38, "mean_states_per_eV_per_atom_in_ranges_from_the_fermi_level": {"−1.5 to 0 eV": 0.32, "−0.3 to 0 eV": 0.26, "0 to 0.3 eV": 0.53, "0 to 1.5 eV": 0.68}, "shares_at_the_fermi_level_percent": {"Ba 5d": 48, "Pd 4d": 11, "Ag 4d": 2, "the rest": 39}, "states_at_the_fermi_level_per_eV_per_atom_of_its_element": {"Ba 5d": 0.46, "Pd 4d": 0.11, "Ag 4d": 0.031}}, "ground_state": {"method": "r²SCAN", "program": "our DFT code", "energy_above_hull_meV_per_atom": 16, "magnetic_order": "none"}, "notes_on_the_results": {"notes": ["Within 1.5 eV of the Fermi level the density of states, per eV and atom and averaged over about 0.1 eV, is highest (1.04) at the upper end of that range. Within 1.5 eV of the Fermi level it is lowest (0.21) at −0.30 eV."]}, "run_times": {"this_property": ["Our DFT code, r²SCAN single point with density of states, 2 runs (10 atoms, 196 k-points, 1,352-point k-mesh for the density of states): 47 to 49 s each on 16 vCPUs (AMD EPYC).", "Of these, the runs added for the analysis of the shells (methods run: r²SCAN) used 13 vCPU-minutes.", "Of these, the runs added for the analysis of the Fermi level (methods run: r²SCAN) used 13 vCPU-minutes.", "A calculation may also rest on runs that weren't added for it."]}}